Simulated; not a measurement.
{"formula": "Mn2(CO3)3", "space_group": "P1", "property": "altermagnetism and spin splitting", "method": {"name": "r²SCAN+U (U = 1.7 eV on Mn)", "program": "dft", "known_error": "Its classing of a given order agreed with a second analysis for all 137 antiferromagnets in our tests, so it is as sure as the calculated order and structure."}, "notes": ["The remaining notes are on the crystal's structure and ground state.", "In our tests on oxides, the gap in r²SCAN with a U missed measured ones by 0.5 eV on average, and was about as often too wide as too narrow.", "r²SCAN+U can choose the wrong magnetic order, or give one to a crystal that really has none."], "caution": "The crystal's structure or ground state is in some doubt; see the notes after the results.", "values": {"is_altermagnet": false, "largest_spin_moment_within_a_sphere_μB": 3.42}, "structure": {"cell": {"a": 7.558, "b": 7.527, "c": 7.578, "alpha": 105.7, "beta": 107.65, "gamma": 106.72}, "sites": [["Mn", "1a", 0, 0, 0], ["Mn", "1a", 0.0531, 0.5209, 0.3805], ["Mn", "1a", 0.3933, 0.0662, 0.5427], ["Mn", "1a", 0.5145, 0.3849, 0.0631], ["C", "1a", 0.1368, 0.9335, 0.7486], ["C", "1a", 0.3191, 0.4298, 0.6804], ["C", "1a", 0.4176, 0.6775, 0.3222], ["C", "1a", 0.6785, 0.3168, 0.4277], ["C", "1a", 0.7568, 0.1692, 0.9542], ["C", "1a", 0.9371, 0.7698, 0.1555], ["O", "1a", 0.0013, 0.7947, 0.7526], ["O", "1a", 0.1225, 0.8925, 0.2062], ["O", "1a", 0.1982, 0.8982, 0.6067], ["O", "1a", 0.208, 0.1126, 0.8945], ["O", "1a", 0.261, 0.5564, 0.625], ["O", "1a", 0.2364, 0.5419, 0.2565], ["O", "1a", 0.268, 0.2542, 0.5482], ["O", "1a", 0.4265, 0.4887, 0.8673], ["O", "1a", 0.4795, 0.857, 0.4443], ["O", "1a", 0.5379, 0.2632, 0.2527], ["O", "1a", 0.5423, 0.6273, 0.2605], ["O", "1a", 0.5989, 0.2089, 0.8923], ["O", "1a", 0.6313, 0.2556, 0.5551], ["O", "1a", 0.8027, 0.808, 0.0395], ["O", "1a", 0.7905, 0.0512, 0.8245], ["O", "1a", 0.8633, 0.4275, 0.4855], ["O", "1a", 0.8789, 0.2361, 0.1385], ["O", "1a", 0.8858, 0.6219, 0.2053]], "relaxed_in": "r²SCAN+U (U = 1.7 eV on Mn)", "starting_structure": "a calculated one from the Materials Project"}, "ground_state": {"method": "r²SCAN+U", "program": "dft", "energy_above_hull_meV_per_atom": 70, "magnetic_order": "antiferromagnetic"}, "notes_on_the_results": {"notes": ["In the calculated order, spins are opposed in all of the Mn3–Mn4 pairs at 3.68 Å and in all of the Mn2–Mn4 pairs at 3.71 Å. An element's sites are numbered as they come in the structure. The real crystal's pattern can be another.", "It isn't an altermagnet, since a translation takes one spin's atoms to the other's, which makes the two spins' bands the same at every k-point. None of the orders that were searched is one.", "The remaining notes are on the crystal's structure and ground state.", "The crystal's relaxation moved far from the starting structure."]}}